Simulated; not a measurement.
{"film": "amorphous In–Ga–Zn oxide (In:Ga:Zn = 1:1:2)", "defect": "one H in an oxygen vacancy", "series": "Single H atoms in oxygen vacancies in amorphous In–Ga–Zn oxide (In:Ga:Zn = 1:1:2), from site to site", "method": "Plane-wave PAW DFT in our DFT code, at the one k-point (¼, ¼, ¼) and at the film's own fixed lattice. r²SCAN found the structures, with the middle of a smooth cutoff at 330 eV in the searches and then at 540 eV. HSE06, DD-PBE0 and HISS are single points at those structures, at 510 eV. DD-PBE0 has 1/ε∞ = 0.28 of exact exchange, by the film's calculated ε∞, and HISS is a double range-separated hybrid. An even number of electrons was relaxed without spin, and then tested for a lower magnetic state in r²SCAN, but in the hybrids only at saddles with a narrow gap. \"HSE06, relaxed\" is no single point, but has each structure converged again in HSE06. At each charge DFT relaxed starting structures about the site, and for a full shell that stayed there a learned potential proposed more. The lowest form at the site was taken, which needn't be the lowest in the cell. Where hops were searched, it then settled, step by step, into any lower minimum that it reaches with its electrons kept, either over less than 0.2 eV or, if that minimum is no hop away, by a way no higher than its lowest hop. Values are for the settled form unless they say otherwise. Only forms with the H on metal were searched, and a hydroxyl beside trapped electrons may lie lower. Further electrons count as the defect's if a metal within 4.2 Å of the H has a good share of them, so their trap may be a new bond beside it. Some starts at −1 moved metals or an O by 1 to 3 Å to make room for one, and how fast such a form arises is unknown. The learned potential followed up only the first round of those starts, and only where that gave a new or lower form. A formation energy has the Fermi level at the conduction edge, counts O from ½O₂ and H from ½H₂ at rest, and has Kumagai and Oba's correction for a charge's images. A level (q/q′) is the Fermi level at which those charges tie. Levels are counted from the same method's conduction edge in the perfect cell, with its atoms at rest, so a negative one is in the gap and a positive one in the band. That edge is at Γ, from a 2×2×2 mesh. Electrons that spread over more than a quarter of the atoms are the band's, and give no value. Atoms' shares and charges, lengths and harmonic wavenumbers are r²SCAN's. A free energy adds the ideal gas and three modes for each atom that comes or goes, and no other change in the film's vibrations or edges. To see whether the glass itself had relaxed, each full shell's form was undone, with any missing O put back in the best of up to 25 holes. A form one hop away wasn't, and may include such a gain. It's the end of one of the lowest few hops, and others may end lower. In, Ga and Zn count as bonded to O within 2.65, 2.35 and 2.5 Å, and to H within 2.45, 2.2 and 2.25. A bond to O is broken or made if it passes that by 0.15 Å on both sides. Coordinates are in Å from the O, the vacant site, the H or the middle of two H.", "film's_making": "The film is modelled by 8 cubic, periodic and stoichiometric cells of 162 atoms, with no surface and no hydrogen of their own. A learned potential cooled each from a melt, at 30 K/ps from 1,900 to 700 K, at no pressure. Most compositions were cooled more slowly, but those like this one then tend to crystallise. r²SCAN relaxed the cells to zero pressure, though a cube keeps a shear stress of about 1 GPa, and aged them: it put a vacancy (neutral, and +2) or a proton at each O, or a hydride beside each metal atom, relaxed, undid that and relaxed again, and kept any form that was over 0.04 eV lower with no O–O or metal–metal bond. A wider search can still find lower ones. A sputtered or ALD film isn't made so, and its structure may differ.", "known_errors": "At 34 sites r²SCAN's search was repeated with twice the effort and another seed. Of their 60 forms, 49 kept their energy within 0.05 eV. Seven came out lower, by up to 0.4 eV (about 30% of r²SCAN's gap), and four higher, by up to 0.75. Forms in five compositions were relaxed again in cells eight times as large, in r²SCAN at the lower cutoff and with no new search. Some bare vacancies then gave their electrons to the band, and fell by 0.4 to 1.5 eV (30% of r²SCAN's gap or more), so the small cell can hold forms that a film wouldn't. They were all three neutral ones whose filled level lay within 0.3 eV of the conduction edge, three of 13 from there to 0.7, and seven of nine at +1 within 0.6, but none of 13 deeper forms. With electrons kept at the defect, 39 levels moved by 0.05 eV (root mean square; 4% of that gap), and 81 formation energies by 0.06, but 20 others, in which more than five atoms move over 0.5 Å, by 0.18 (15%). At the same structures, 16 r²SCAN levels differed in VASP by 0.04 eV, and 40 formation energies by 0.07 (root mean squares; 3 and 5% of the gap). From each method's conduction edge, 29 levels lay on average 0.57 eV higher in r²SCAN than in the RPA with G₀W₀'s edge, and 0.40 higher in HSE06 (19 and 14% of G₀W₀'s gap). DD-PBE0's and HISS's differed from the RPA's by 2 and 5% of it (root mean squares), though their gaps are 17% wider. Those tests were made before starts that rearrange the film were added at −1. With about twice the starts, that form's energy then stayed within 0.05 eV at 11 of 16 sites, fell at two, by up to 0.7 eV (about half of r²SCAN's gap), and rose at three, by up to 0.5. In cells eight times as large, 20 forms with two electrons trapped beside one H were relaxed again too. Five of the nine whose filled level lay over r²SCAN's conduction edge or within 0.3 eV of it gave them to the band, but none of 11 deeper ones. With their electrons kept, their levels moved by 0.05 eV (root mean square; 3% of r²SCAN's gap). ", "lab_check": "We found no measured thermodynamic level or formation energy of this defect in an amorphous film, so those and their trends with composition are unchecked. In crystalline ZnO, r²SCAN makes H on an O site a shallow donor, as is observed. Five of hydrogen's harmonic wavenumbers in crystalline ZnO and In₂O₃ were 5.3% from measured ones in r²SCAN (root mean square, with the stretches' anharmonicity taken out), which just misses our bar of 5%. This defect's two were 8% low and 5% high. HSE06's gap of amorphous InGaZnO₄ is 21% under measured ones, and DD-PBE0's and HISS's are 8 to 9% over.", "cell": {"atoms": "In18 Ga18 Zn36 O90", "side_Å": 12.91, "film's_density_g/cm³": 5.67}, "site": "cell 7, site 108 (GaZn2), an O that was chosen at random, apart from its cell's others, but its defect then led to a lower form of the cell, in which it needn't be a typical one", "that_O_in_the_perfect_film": {"its_metals_(and_how_many_O_each_has)": "Ga at 1.82 Å (4 O), Zn at 1.95 Å (4 O), Zn at 1.97 Å (4 O)", "Bader_charge_e": -1.3, "electron's_potential_energy_over_the_mean_at_O_eV": 0.3, "atoms_within_3.5_Å_xyz": "O 0.00 0.00 0.00; Ga -0.01 -1.13 -1.42; Zn -1.08 0.65 1.49; Zn 0.16 1.91 -0.47; O -0.44 2.56 1.35; O -1.47 2.18 -1.45; O -0.70 -0.23 -2.91; O -1.10 -2.57 -1.18; O 1.61 -1.83 -2.11; Ga -2.18 0.75 -2.31; O -0.96 -0.44 3.11; O 1.79 2.76 -0.86; Zn -2.35 -2.43 0.45; O 1.67 -1.61 2.50; O 3.38 -0.48 -0.02; Zn 2.64 -2.05 0.89; O -3.25 -0.33 -1.23"}, "cell's_gap_eV": {"r²SCAN": 1.55, "HSE06": 2.66, "DD-PBE0": 3.65, "HISS": 3.57, "HSE06, relaxed": 2.69}, "calculated_static_permittivity_in_the_correction": 11.5, "charges": [{"charge": "+1", "starting_structures": "28", "hydrogen_is": "H on metal", "hydrogen": [{"nearest_O_Å": 2.814, "its_metals": "Ga at 1.65 Å (3 O), Zn at 1.87 Å (3 O)", "Bader_charge_e": -0.45}], "from_the_chosen_site_Å": 0.44, "film's_change": {"furthest_move": "Zn by 0.63 Å", "move_over_0.5_Å": "1 Zn"}, "atoms_within_3.5_Å_xyz": "H 0.00 0.00 0.00; Ga -0.20 -1.13 -1.19; Zn -0.14 1.86 -0.08; O -0.98 -0.25 -2.63; Zn -1.35 0.95 2.40; O -1.70 2.10 -1.10; O 1.39 -1.86 -1.82; O -1.30 -2.53 -0.82; O 1.51 2.70 -0.45; O -0.67 2.55 1.70; O 3.11 -0.49 0.32; Ga -2.45 0.71 -2.00; O 1.32 -1.50 2.70; Zn 2.42 -2.10 1.22", "H's_wavenumbers_cm⁻¹": [1524, 844, 598], "formation_energy_eV": {"r²SCAN": 3.31, "HSE06": 3.42, "DD-PBE0": 3.87, "HISS": 3.99, "HSE06, relaxed": 3.45}, "of_which_the_images'_correction_in_r²SCAN_eV": 0.15, "a_lower_form_one_hop_away": {"hop": "from H on metal to a hydroxyl", "barrier_in_r²SCAN_eV": 1.17, "formation_energy_eV": {"r²SCAN": 2.83, "HSE06": 2.92, "DD-PBE0": 3.38, "HISS": 3.64, "HSE06, relaxed": 2.94}}, "to_add_for_a_free_energy_eV": {"for its H, against 0.05 bar of H₂": {"250 °C": 0.42}, "note": "Those two gases can't be in equilibrium together. In H₂, water sets a far lower potential for O, which wasn't calculated."}}, {"charge": "0", "starting_structures": "10, of which 6 gave electrons to the conduction band", "hydrogen_is": "H on metal", "hydrogen": [{"nearest_O_Å": 2.815, "its_metals": "Ga at 1.66 Å (3 O), Zn at 1.91 Å (3 O)", "Bader_charge_e": -0.46}], "trapped_electrons": {"of_the_highest_filled_level": "In with 4 O has 19% (and gains 0.35 e), In with 5 O has 14% (and gains 0.35 e)", "closest_of_those_metals": "In–In at 2.94 Å, against 3.51 in the perfect film"}, "from_the_chosen_site_Å": 0.57, "film's_change": {"furthest_move": "O by 1.63 Å", "move_over_0.5_Å": "4 O, 1 In, 2 Zn and 1 Ga", "bonds_broken": "3 In–O and 1 Zn–O", "bonds_made": "2 In–O, 1 Ga–O and 2 Zn–O"}, "trapped_electrons'_Kohn–Sham_level_eV": {"r²SCAN": -0.64, "HSE06": -1.29, "DD-PBE0": -2.18, "HISS": -1.85, "HSE06, relaxed": -1.25}, "formation_energy_eV": {"r²SCAN": 4.93, "HSE06": 4.96, "DD-PBE0": 5.05, "HISS": 5.47, "HSE06, relaxed": 4.95}}, {"charge": "−1", "starting_structures": "102, of which 42 gave electrons to the conduction band, 7 trapped their charge elsewhere in the film, 4 went to another place or bonding and 12 were passed over, as undoing such a form left the glass itself lower", "hydrogen_is": "H on metal", "hydrogen": [{"nearest_O_Å": 2.807, "its_metals": "Ga at 1.66 Å (3 O), Zn at 1.90 Å (3 O)", "Bader_charge_e": -0.46}], "trapped_electrons": {"of_the_highest_filled_level": "In with 4 O has 16% (and gains 0.65 e), In with 4 O has 14% (and gains 0.51 e)", "closest_of_those_metals": "In–In at 2.72 Å, against 3.51 in the perfect film"}, "from_the_chosen_site_Å": 0.57, "film's_change": {"furthest_move": "O by 1.80 Å", "move_over_0.5_Å": "5 O, 1 In, 2 Zn and 1 Ga", "bonds_broken": "4 In–O and 1 Zn–O", "bonds_made": "2 In–O, 1 Ga–O and 2 Zn–O"}, "atoms_within_3.5_Å_xyz": "H 0.00 0.00 0.00; Ga -0.21 -1.15 -1.18; Zn -0.23 1.89 0.09; O -1.09 -0.32 -2.57; O -1.70 2.07 -1.04; O 1.42 -1.86 -1.73; O -1.31 -2.54 -0.73; Zn -1.51 0.91 2.55; Ga -2.50 0.65 -1.85; O 1.41 2.86 0.33; O -0.75 2.49 1.92; O 1.28 -1.48 2.80", "H's_wavenumbers_cm⁻¹": [1504, 806, 607], "trapped_electrons'_Kohn–Sham_level_eV": {"r²SCAN": -0.59, "HSE06": -1.3, "DD-PBE0": -2.19, "HISS": -1.87, "HSE06, relaxed": -1.37}, "formation_energy_eV": {"r²SCAN": 4.58, "HSE06": 4.26, "DD-PBE0": 3.91, "HISS": 4.32, "HSE06, relaxed": 4.22}, "of_which_the_images'_correction_in_r²SCAN_eV": 0.06, "to_add_for_a_free_energy_eV": {"note": "Those two gases can't be in equilibrium together. In H₂, water sets a far lower potential for O, which wasn't calculated."}}], "level_(+1/−1)_from_the_conduction_edge_eV": {"r²SCAN": 0.63, "HSE06": 0.42, "DD-PBE0": 0.02, "HISS": 0.17, "HSE06, relaxed": 0.39}, "that_level_with_the_lower_forms_one_hop_away_eV": {"r²SCAN": 0.87, "HSE06": 0.67, "DD-PBE0": 0.26, "HISS": 0.34, "HSE06, relaxed": 0.64}, "stable_charge_at_the_conduction_edge,_before_any_hop": {"r²SCAN": "+1", "HSE06": "+1", "DD-PBE0": "+1", "HISS": "+1", "HSE06, relaxed": "+1"}, "those_methods_agree_on_it": true, "formation_energy_of_this_site's_vacancy_with_no_H,_before_any_settling_elsewhere,_by_charge_eV": {"+2": {"r²SCAN": 3.8, "HSE06": 3.99, "DD-PBE0": 4.84, "HISS": 4.87, "HSE06, relaxed": 4.05}, "0": {"r²SCAN": 3.91, "HSE06": 3.73, "DD-PBE0": 3.79, "HISS": 4.1, "HSE06, relaxed": 3.72}}, "energy_of_filling_it_from_H₂,_for_each_H,_with_electrons_at_the_conduction_edge_eV": {"from charge 0 to +1": {"r²SCAN": -0.59, "HSE06": -0.31, "DD-PBE0": 0.08, "HISS": -0.11, "HSE06, relaxed": -0.28}, "from charge +2 to +1": {"r²SCAN": -0.48, "HSE06": -0.57, "DD-PBE0": -0.97, "HISS": -0.88, "HSE06, relaxed": -0.61}}, "notes": ["Adding this defect and undoing it lowered the cell by 0.49 eV in r²SCAN, so the search began again from the lower cell, in which the chosen O may have moved, and all values are counted from that."], "note_on_the_runs": "A run of rough relaxations has up to four, with the time of all and the steps of the longest.", "run_times": ["rough r²SCAN relaxations of a search, in our DFT code, 33 runs (162 atoms): 50 to 720 s each on 8 vCPUs (AMD EPYC, Intel Xeon).", "relaxations with a learned potential, and not DFT, 4 runs (162 atoms): 3 to 7 s each on one shared H100.", "rough r²SCAN relaxations of a search, in our DFT code, 89 runs (162 atoms): 64 to 3,204 s each on 4 vCPUs (AMD EPYC, AMD EPYC 9755, Intel Xeon).", "r²SCAN relaxation and single point, in our DFT code, 6 runs (162 atoms): 201 to 542 s each on 8 vCPUs (AMD EPYC, AMD EPYC 9755, Intel Xeon).", "single points in HSE06, DD-PBE0, HISS, with the search for lower states, in our DFT code, 3 runs (162 atoms): 57 to 149 s each on one H100.", "HSE06 relaxation and single point, in our DFT code, 3 runs (162 atoms): 23 to 64 s each on one H100.", "single points in HSE06, DD-PBE0, HISS, with the search for lower states, in our DFT code, 2 runs (162 atoms): 36 to 39 s each on one H200.", "HSE06 relaxation and single point, in our DFT code, 2 runs (162 atoms): 19 to 23 s each on one H200.", "r²SCAN force constants by finite differences, in our DFT code, 3 runs (162 atoms): 248 to 284 s each on 8 vCPUs (AMD EPYC, AMD EPYC 9755).", "the molecule O₂ in each method, in our DFT code (2 atoms): 54 s on one H200.", "the molecule H₂ in each method, in our DFT code (2 atoms): 43 s on one H200.", "single points in r²SCAN, HSE06, DD-PBE0, HISS, with the search for lower states, in our DFT code (162 atoms): 133 s on one H200.", "single points in HSE06, with the search for lower states, in our DFT code (162 atoms): 38 s on one H200.", "r²SCAN relaxation and single point, in our DFT code (162 atoms): 19 s on one H200."]}